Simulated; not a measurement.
{"formula": "In2SnBi3", "space_group": "P2_1/m", "property": "optical response and colour of a metal", "method": {"name": "r²SCAN+rVV10", "program": "dft", "known_error": "In our tests on 21 metals, its reflectance near 633 nm missed the measured one by 4 percentage points in the median, but by 19 to 28 in copper, TiN and AuAl₂, and in an earlier test by 38 in VN."}, "notes": ["The spectrum is that of independent particles, without local fields or spin–orbit coupling. The free electrons' damping isn't calculated, but taken as 0.1 eV. The transitions between bands are smeared by 0.1 eV, and their lifetimes, which would smooth peaks and dips, are left out.", "A reflectance is a flat surface's at normal incidence, and the colour is that of its mirror reflection in daylight. They and ε are means over polarisations. The film is free-standing and has that mean ε, and the sunlight is AM1.5G. The sphere is far smaller than the wavelength, and a value for a range is a mean over photon energy.", "The lowest plasmon is taken as the first energy at which ε₁ rises through zero with an ε₂ under 2, or under 5 if that zero is sharp. The strongest peak of energy loss can lie far higher. Over 8 eV ε₁ often grazes zero, so the plasmon can be many eV wide, and another zero could have counted. Its energy hasn't been tested against measurement."], "structure": {"cell": {"a": 7.095, "b": 5.567, "c": 9.229, "beta": 104.07}, "sites": [["In", "2e", 0.082, 0.25, 0.3227], ["In", "2e", 0.7689, 0.25, 1.0117], ["Sn", "2e", 0.0749, 0.25, 0.8353], ["Bi", "2e", 0.413, 0.25, 0.6734], ["Bi", "2e", 0.4106, 0.25, 0.1535], ["Bi", "2e", 0.7672, 0.25, 0.5063]], "relaxed_in": "r²SCAN+rVV10", "starting_structure": "a calculated one from the Alexandria database"}, "values": {"unscreened_plasma_energy_of_free_electrons_eV": 5.91, "least_unscreened_plasma_energy_over_polarisations_eV": 5.21, "polarisation_of_plasmon_and_onset": "in the direction in which the crystal conducts best", "lowest_plasmon_eV": 12.67, "interband_onset_eV": null, "reflectance_percent": {"450 nm": 84, "550 nm": 83, "633 nm": 84, "650 nm": 84}, "permittivity_at_633_nm": {"ε1": -35, "ε2": 23}, "interband_ε2": {"0.5 eV": 200, "0.75 eV": 113, "1 eV": 79, "1.25 eV": 62, "1.5 eV": 43, "2 eV": 21, "3 eV": 7.2, "5 eV": 2.7}, "plasmonic_quality_−ε1/ε2_at_633_nm": 1.5, "colour_CIELAB": {"L*": 93, "a*": 0, "b*": 0, "C*": 0}, "sunlight_absorbed_by_an_opaque_piece_percent": 16, "daylight_through_a_10_nm_film_percent": 14, "width_of_hyperbolic_range_eV": 0.0, "absorption_of_a_small_sphere_in_water_um2_per_um3": {"400 to 700 nm": 5.9, "700 to 1350 nm": 1.5}, "mean_interband_ε2_from_800_to_2500_nm": 90}, "ground_state": {"method": "r²SCAN+rVV10", "program": "dft", "energy_above_hull_meV_per_atom": 67, "magnetic_order": "none"}, "notes_on_the_results": {"notes": ["The free electrons' plasma energy is 5.91 eV (6.3 along b, 6.1 at 16° from a and 5.2 at 31° from c). The plasmon is given for light polarised in the direction in which the crystal conducts best. With the transitions between bands, the lowest plasmon lies at 12.67 eV, where that polarisation's ε₁ rises through zero and ε₂, with the free electrons' part, is 0.40.", "Up to 8 eV, the mean ε₂ of the transitions between bands has a local peak of 4.1 at 5.8 eV. For light polarised in the direction in which the crystal conducts best, the ε₂ of the transitions between bands is already over 1 at 0.3 eV, the lowest energy that is looked at, so no onset is given. A clear window, in which it stays under 1 just above the plasmon, is looked for only where the plasmon lies under 5 eV.", "At 633 nm, depending on the polarisation, the reflectance runs from 80 to 88%, a contrast of 7 points by the unrounded values.", "Between 0.5 and 5 eV, a small sphere of it in water absorbs with its most prominent peak at 4.72 eV, where its cross-section for each volume is 192 μm² per μm³ and ε is −3.1 + 1.5i for the polarisation that absorbs most. The sphere's plasmon needs ε₁ near −3.5 and a small ε₂."]}, "run_times": {"this_property": ["r²SCAN+rVV10 single point with independent-particle optics (12 atoms, 200 k-points, 100-point k-mesh for the optics, 184 bands, k·p interpolation between the k-points): 60 s on 16 vCPUs (AMD EPYC)."]}}